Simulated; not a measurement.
{"material": "amorphous SiO₂/largely crystalline HfO₂ with an oxide layer of 50% Ta and 50% Y", "family": "dipole layers between amorphous silica and largely crystalline hafnia", "design": {"dopant": "Y", "codopant": "Ta", "share": 50}, "added_cations_1e14_per_cm2": {"Ta": 3.63, "Y": 3.63}, "method": "Learned potentials made this structure. NEP89 quenched the two films, and PET-MAD relaxed them, and then, with every mass set to 25 u, melted the middle of the stack at 5000 K, held it at 3200 K for 4.5 ps, cooled it to 1400 K in 9 ps and then to 100 K, and relaxed it. r²SCAN at 500 eV (PAW, Γ point, dipole correction) then relaxed it for up to 12 steps, towards 0.12 eV/Å. Atoms tagged 0 stayed where the potentials put them, and those tagged 2 moved as one body. The undoped stacks' and crystalline oxides' values were calculated beforehand in the DFT code, with the same PAW files. A threshold shift is the vacuum step of a blank, which is the same stack with a layer of HfO₂, less this stack's.", "check_against_measurements": "This method missed its check: for six elements, differences between mean shifts were 0.32 V off, where 0.25 was allowed and predicting no change gives 0.44. That supports a large change's direction, and not its size. The other quantities are unchecked. Measured with Y alone, in other stacks: −0.14 V for 0.1 nm of its oxide, and −0.22 V for 0.7 nm (Zheng et al., IEEE Transactions on Electron Devices, 2022).", "limits": "There is no silicon channel, gate metal or fixed charge, and the layer was put at the interface by hand. The potentials have no explicit long-range electrostatics. PET-MAD's energies favour large dipoles more than r²SCAN's do, so it probably exaggerates differences between layers. The slab's free faces can set its gap. The melt's height is fixed by an assumed volume for each oxide, which the added thickness mostly repeats.", "note": "This is one small glass. Its step scatters from glass to glass by 0.6 to 1.2 V, depending on the layer, so only the mean of many is a prediction. A state's shares are as the DFT code divides it among the atoms, and another division would give other shares.", "zero_of_the_shifts": "The blank only adds HfO₂ to HfO₂, which should shift nothing, yet its vacuum step lies 0.26 ± 0.05 V from that of the stack with no layer, for an unknown cause. So the zero of these shifts is unsure by about that much, and those from the blank were mostly more negative than the measured ones. This layer's mean shift is negative from the blank and positive from the stack with no layer, so the calculation doesn't show which way it moves a threshold.", "threshold_shift_of_all_cells_V": {"mean": -0.255, "standard_error": 0.076, "cells": 125, "mean_from_the_stack_with_no_layer": 0.014}, "r2SCAN": {"vacuum_step_hafnia_less_silica_eV": -1.469, "slab_gap_eV": 4.04, "highest_filled_state_shares": {"O": 0.94, "Si": 0.03, "Hf": 0.02, "Y": 0.0, "Ta": 0.01}, "lowest_empty_state_shares": {"O": 0.33, "Si": 0.0, "Hf": 0.07, "Y": 0.01, "Ta": 0.58}, "threshold_shift_V": -0.385, "largest_force_left_eV_per_angstrom": 0.644, "dopants": {"Ta": {"effective_coordination_number": 5.09, "oxygen_bond_angstrom": 1.947, "share_of_its_oxygens_on_Si": 0.05, "share_of_its_oxygens_on_Hf": 0.63}, "Y": {"effective_coordination_number": 5.63, "oxygen_bond_angstrom": 2.289, "share_of_its_oxygens_on_Si": 0.2, "share_of_its_oxygens_on_Hf": 0.65}}, "Si_O_Si_bridges": 46, "oxygens_on_one_Si": 4, "O_O_bonds": 0}, "structure_from_the_learned_potentials": {"cell_angstrom": [10.5, 10.5, 29.0], "elements": "O O O O O O O O O O Si O O Si O Si O Si Si Si O O Si O Si Si O O O O O O O O O Si Si Si Si O O O O Si Si Si Si O O O O O O Si O Si Si Si O Si Si O O O Si O O O O O O O Hf O O Hf O O O Hf Hf O Hf O Hf Hf Hf Hf O Hf O O Hf O O O Hf Hf Hf O O O O O O O O O O O O Hf Hf O Hf Hf O O O Hf O O Hf O O O O O Hf O O O O O O Hf O O Hf O O O O Hf O O O O Y Ta O Ta O O O O Y O Y O O Y O O O Ta O Ta", "tags": "000000101001100110010111001110000001011111110011010100101011101010111111111211222211112211212122112222211112221211221211111121212122122122112222111111111111111111111111", "positions_angstrom": [[5.554, 1.892, 5.995], [6.562, 4.452, 5.487], [10.26, 9.547, 7.432], [0.335, 1.472, 8.551], [4.855, 10.169, 7.36], [3.696, 0.195, 5.019], [8.686, 2.108, 11.324], [0.95, 10.071, 5.106], [1.361, 8.827, 12.512], [6.982, 8.707, 7.46], [5.445, 3.518, 6.289], [3.42, 7.486, 13.488], [5.461, 8.921, 12.341], [2.313, 3.588, 5.923], [0.058, 5.784, 7.698], [3.573, 6.924, 9.278], [2.72, 5.589, 11.859], [0.138, 5.9, 6.084], [1.889, 1.726, 8.155], [3.82, 6.768, 12.112], [4.656, 7.613, 8.265], [1.994, 7.05, 8.861], [2.115, 8.381, 13.902], [8.033, 3.81, 9.435], [2.177, 0.62, 5.479], [10.296, 10.442, 8.761], [6.954, 4.144, 11.783], [1.984, 0.761, 11.678], [4.636, 0.824, 11.283], [8.821, 9.131, 5.402], [3.919, 3.954, 5.831], [5.776, 3.847, 7.879], [0.394, 7.495, 5.734], [2.238, 0.575, 7.087], [6.264, 9.827, 5.219], [5.67, 10.044, 11.246], [7.304, 8.705, 5.847], [3.208, 1.517, 10.91], [0.722, 6.05, 9.17], [9.798, 6.784, 13.181], [8.852, 0.121, 9.505], [6.293, 5.713, 9.802], [3.754, 7.643, 10.732], [2.738, 4.58, 10.592], [7.601, 5.665, 5.929], [6.919, 4.729, 8.683], [8.658, 0.526, 11.07], [10.347, 1.79, 18.143], [7.612, 5.646, 7.552], [3.759, 5.3, 9.513], [9.173, 5.46, 5.483], [9.87, 10.4, 11.969], [2.057, 3.175, 7.47], [10.387, 9.056, 5.89], [0.77, 9.736, 9.908], [5.102, 0.3, 5.875], [6.546, 5.672, 11.397], [5.566, 8.991, 8.225], [9.477, 4.58, 11.618], [0.916, 10.032, 11.519], [8.316, 3.618, 11.033], [7.103, 7.134, 5.392], [5.323, 6.156, 12.293], [1.957, 2.213, 5.056], [9.454, 6.213, 11.729], [1.336, 4.87, 5.573], [5.782, 9.527, 9.716], [7.824, 6.68, 11.649], [3.192, 3.13, 11.158], [10.22, 6.682, 10.332], [2.941, 1.435, 9.324], [7.259, 10.446, 11.637], [6.669, 0.587, 19.822], [9.739, 9.17, 15.556], [8.253, 4.657, 19.86], [1.352, 7.337, 22.449], [8.417, 1.892, 20.207], [1.426, 7.378, 14.991], [8.351, 5.972, 23.925], [10.102, 4.672, 23.554], [4.854, 2.088, 22.452], [4.854, 5.969, 23.921], [8.392, 8.481, 18.82], [6.013, 4.783, 15.239], [3.103, 0.342, 19.859], [6.595, 0.572, 16.249], [6.6, 9.921, 23.551], [6.604, 4.676, 23.552], [1.297, 4.53, 16.379], [5.067, 8.525, 18.194], [6.6, 8.448, 22.159], [4.763, 1.847, 20.296], [1.351, 2.086, 22.453], [2.782, 4.012, 19.053], [1.35, 8.777, 23.974], [8.35, 0.719, 23.928], [4.748, 3.193, 18.712], [10.182, 0.682, 19.885], [10.1, 9.923, 23.552], [3.103, 3.198, 22.167], [10.102, 3.198, 22.166], [8.349, 8.778, 23.971], [4.855, 3.528, 23.978], [3.59, 4.538, 14.245], [8.323, 9.856, 20.226], [4.915, 4.597, 20.156], [6.886, 9.704, 18.031], [4.848, 0.719, 23.924], [10.102, 8.448, 22.162], [3.102, 8.449, 22.162], [3.213, 9.072, 18.757], [8.351, 7.336, 22.446], [3.161, 5.834, 19.81], [8.507, 5.225, 16.717], [4.851, 7.337, 22.447], [3.103, 4.672, 23.554], [5.088, 9.884, 19.895], [1.352, 5.968, 23.922], [1.243, 9.74, 20.041], [6.567, 5.746, 19.81], [3.997, 3.789, 16.837], [1.333, 6.846, 20.313], [1.44, 3.147, 17.736], [1.405, 1.738, 20.358], [8.352, 3.529, 23.978], [8.337, 7.131, 20.358], [10.099, 5.92, 21.966], [8.554, 1.139, 16.474], [8.352, 2.086, 22.453], [4.825, 7.119, 20.01], [1.351, 3.526, 23.981], [3.094, 0.67, 21.967], [9.901, 9.768, 18.258], [3.102, 5.921, 21.967], [10.097, 0.67, 21.968], [1.338, 8.343, 18.568], [4.851, 8.777, 23.975], [6.599, 0.671, 21.967], [9.972, 5.772, 19.835], [6.298, 4.57, 18.063], [1.349, 0.718, 23.926], [6.603, 5.92, 21.964], [6.604, 3.199, 22.164], [3.1, 9.924, 23.552], [3.047, 1.458, 18.055], [6.897, 9.918, 14.799], [3.573, 1.697, 15.084], [6.168, 2.175, 15.225], [8.445, 3.259, 18.148], [6.723, 5.957, 16.435], [4.639, 10.102, 16.74], [10.203, 0.181, 16.533], [0.069, 4.231, 18.817], [2.657, 9.713, 14.625], [10.015, 7.195, 18.3], [1.137, 1.385, 16.003], [9.801, 6.792, 15.414], [2.54, 6.688, 18.069], [2.931, 5.898, 15.906], [6.395, 1.894, 18.225], [1.515, 9.617, 16.977], [7.292, 8.51, 13.418], [7.57, 7.148, 15.194], [4.952, 7.002, 16.716], [1.29, 4.651, 9.836], [4.623, 3.328, 15.141], [6.89, 7.149, 18.27], [2.91, 0.316, 16.151]]}, "structure_after_r2SCAN": {"cell_angstrom": [10.5, 10.5, 29.0], "elements": "O O O O O O O O O O Si O O Si O Si O Si Si Si O O Si O Si Si O O O O O O O O O Si Si Si Si O O O O Si Si Si Si O O O O O O Si O Si Si Si O Si Si O O O Si O O O O O O O Hf O O Hf O O O Hf Hf O Hf O Hf Hf Hf Hf O Hf O O Hf O O O Hf Hf Hf O O O O O O O O O O O O Hf Hf O Hf Hf O O O Hf O O Hf O O O O O Hf O O O O O O Hf O O Hf O O O O Hf O O O O Y Ta O Ta O O O O Y O Y O O Y O O O Ta O Ta", "tags": "000000101001100110010111001110000001011111110011010100101011101010111111111211222211112211212122112222211112221211221211111121212122122122112222111111111111111111111111", "positions_angstrom": [[5.554, 1.892, 5.995], [6.562, 4.452, 5.487], [10.26, 9.547, 7.432], [0.335, 1.472, 8.551], [4.855, 10.169, 7.36], [3.696, 0.195, 5.019], [8.972, 2.215, 11.271], [0.95, 10.071, 5.106], [1.297, 8.943, 12.451], [6.982, 8.707, 7.46], [5.445, 3.518, 6.289], [3.384, 7.642, 13.409], [5.933, 8.907, 12.283], [2.313, 3.588, 5.923], [0.058, 5.784, 7.698], [3.597, 6.933, 9.29], [2.628, 5.685, 11.765], [0.138, 5.9, 6.084], [1.889, 1.726, 8.155], [3.807, 6.773, 12.097], [4.656, 7.613, 8.265], [2.037, 7.048, 8.817], [2.141, 8.663, 13.797], [8.01, 3.774, 9.42], [2.177, 0.62, 5.479], [10.296, 10.442, 8.761], [7.068, 4.228, 11.809], [1.734, 0.918, 11.648], [4.404, 0.655, 11.391], [8.821, 9.131, 5.402], [3.919, 3.954, 5.831], [5.776, 3.847, 7.879], [0.394, 7.495, 5.734], [2.238, 0.575, 7.087], [6.264, 9.827, 5.219], [5.679, 10.085, 11.245], [7.304, 8.705, 5.847], [3.096, 1.518, 10.947], [0.761, 6.069, 9.133], [10.013, 6.805, 13.08], [8.817, 0.186, 9.409], [6.362, 5.739, 9.812], [3.765, 7.682, 10.734], [2.731, 4.594, 10.572], [7.601, 5.665, 5.929], [6.919, 4.729, 8.683], [8.577, 0.689, 10.927], [10.426, 2.277, 17.755], [7.612, 5.646, 7.552], [3.796, 5.307, 9.535], [9.173, 5.46, 5.483], [9.646, 10.304, 11.849], [2.057, 3.175, 7.47], [10.387, 9.056, 5.89], [0.729, 9.729, 9.902], [5.102, 0.3, 5.875], [6.622, 5.76, 11.409], [5.566, 8.991, 8.225], [9.567, 4.662, 11.52], [0.771, 10.112, 11.486], [8.396, 3.68, 11.006], [7.103, 7.134, 5.392], [5.309, 6.172, 12.204], [1.957, 2.213, 5.056], [9.536, 6.28, 11.653], [1.336, 4.87, 5.573], [5.755, 9.566, 9.705], [7.916, 6.755, 11.667], [3.168, 3.147, 11.184], [10.265, 6.759, 10.254], [2.915, 1.447, 9.347], [7.074, 10.985, 11.436], [6.709, 1.017, 19.38], [9.845, 10.16, 14.673], [8.306, 5.134, 19.429], [1.402, 7.821, 21.984], [8.451, 2.333, 19.765], [1.466, 7.799, 15.001], [8.402, 6.455, 23.459], [10.153, 5.156, 23.088], [4.905, 2.572, 21.987], [4.905, 6.452, 23.456], [8.454, 8.939, 18.314], [6.065, 5.258, 14.845], [3.131, 0.806, 19.399], [6.668, 1.074, 15.851], [6.651, 10.405, 23.086], [6.655, 5.159, 23.086], [1.269, 5.037, 15.926], [5.112, 9.001, 17.747], [6.651, 8.932, 21.694], [4.8, 2.312, 19.848], [1.402, 2.57, 21.988], [2.846, 4.504, 18.56], [1.401, 9.261, 23.509], [8.4, 1.203, 23.463], [4.786, 3.662, 18.289], [10.227, 1.097, 19.413], [10.15, 10.406, 23.087], [3.153, 3.682, 21.702], [10.153, 3.682, 21.7], [8.399, 9.262, 23.506], [4.906, 4.012, 23.513], [3.682, 4.984, 13.852], [8.406, 10.306, 19.743], [4.953, 5.071, 19.744], [6.914, 10.159, 17.631], [4.899, 1.203, 23.458], [10.153, 8.932, 21.696], [3.152, 8.933, 21.696], [3.248, 9.574, 18.21], [8.402, 7.82, 21.981], [3.217, 6.314, 19.371], [8.542, 5.369, 16.347], [4.902, 7.82, 21.982], [3.154, 5.156, 23.089], [5.1, 10.343, 19.46], [1.403, 6.451, 23.457], [1.259, 10.17, 19.5], [6.623, 6.205, 19.382], [4.066, 4.159, 16.367], [1.381, 7.336, 19.829], [1.485, 3.594, 17.295], [1.459, 2.18, 19.896], [8.403, 4.013, 23.513], [8.422, 7.622, 19.889], [10.15, 6.403, 21.501], [8.579, 1.755, 16.148], [8.403, 2.57, 21.988], [4.871, 7.604, 19.544], [1.402, 4.01, 23.516], [3.145, 1.154, 21.502], [9.882, 10.226, 17.667], [3.152, 6.405, 21.502], [10.148, 1.154, 21.503], [1.389, 8.806, 17.988], [4.902, 9.26, 23.51], [6.65, 1.154, 21.502], [10.027, 6.242, 19.383], [6.299, 5.047, 17.649], [1.399, 1.202, 23.461], [6.654, 6.404, 21.499], [6.655, 3.683, 21.699], [3.151, 10.408, 23.087], [3.099, 1.94, 17.62], [7.036, 10.23, 14.626], [3.625, 2.117, 14.538], [6.261, 2.604, 14.686], [8.485, 3.613, 17.779], [6.835, 6.365, 16.065], [4.717, 10.651, 16.338], [10.267, 0.809, 16.009], [0.156, 4.715, 18.38], [2.786, 10.017, 14.346], [10.077, 7.597, 17.771], [1.254, 2.028, 15.6], [10.11, 6.508, 15.274], [2.645, 7.164, 17.624], [3.146, 6.325, 15.557], [6.423, 2.347, 17.802], [1.499, 10.242, 16.528], [7.905, 8.946, 13.348], [7.968, 7.517, 15.071], [5.067, 7.456, 16.285], [1.306, 4.654, 9.782], [4.71, 3.718, 14.666], [6.966, 7.582, 17.841], [2.998, 0.823, 15.739]]}, "run_times": ["melt and quench of 2 cells with the learned potential PET-MAD, 64 runs (168 atoms): 2,266 to 6,217 s each on 4 vCPUs (AMD EPYC, Intel Xeon).", "r²SCAN relaxation, 128 runs (168 atoms): 132 to 744 s each on 16 vCPUs (AMD EPYC, Intel Xeon).", "HSE06 single point, 4 runs (168 atoms): 416 to 631 s each on 16 vCPUs (AMD EPYC)."]}